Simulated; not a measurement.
{"formula": "ScNi6Zn6", "space_group": "Immm", "property": "electric field gradients and quadrupole couplings", "method": {"name": "r²SCAN", "program": "our DFT code", "known_error": "In our tests on 74 crystals, 83 quadrupole couplings of various elements lay typically 10% from the measured ones, and within 25% four times in five, though small ones can be far off."}, "notes": ["The gradients are for atoms at rest. Vzz is the tensor's principal value of largest size. A coupling is the size of eQVzz/h, for the isotope's tabulated quadrupole moment Q (Stone, IAEA, INDC(NDS)-0833, 2021). A site's number counts its element's sites in the structure's order."], "caution": "Some of these results are doubtful; see the notes after them.", "structure": {"cell": {"a": 4.859, "b": 8.117, "c": 8.429}, "sites": [["Sc", "2a", 0, 0, 0], ["Ni", "4h", 0, 0.2701, 0.5], ["Ni", "8k", 0.25, 0.25, 0.25], ["Zn", "4g", 0, 0.3369, 0], ["Zn", "4i", 0, 0, 0.3475], ["Zn", "4j", 0.5, 0, 0.1941]], "relaxed_in": "r²SCAN", "starting_structure": "a calculated one from the Alexandria database"}, "values": {"sites": {"Sc": {"Vzz_1e21_V_per_m2": 0.19, "asymmetry": 0.93, "Vzz_axis": "along a", "isotope": "45Sc", "quadrupole_coupling_size_MHz": 1.0, "highest_NQR_line_MHz": 0.195}, "Ni1": {"Vzz_1e21_V_per_m2": -4.36, "asymmetry": 0.17, "isotope": "61Ni", "quadrupole_coupling_size_MHz": 17.1, "highest_NQR_line_MHz": 8.59}, "Ni2": {"Vzz_1e21_V_per_m2": -3.89, "asymmetry": 0.44, "isotope": "61Ni", "quadrupole_coupling_size_MHz": 15.2, "highest_NQR_line_MHz": 7.86}, "Zn1": {"Vzz_1e21_V_per_m2": 6.98, "asymmetry": 0.27, "isotope": "67Zn", "quadrupole_coupling_size_MHz": 20.6, "highest_NQR_line_MHz": 6.09}, "Zn2": {"Vzz_1e21_V_per_m2": -6.59, "asymmetry": 0.24, "isotope": "67Zn", "quadrupole_coupling_size_MHz": 19.4, "highest_NQR_line_MHz": 5.77}, "Zn3": {"Vzz_1e21_V_per_m2": -8.04, "asymmetry": 0.28, "isotope": "67Zn", "quadrupole_coupling_size_MHz": 23.7, "highest_NQR_line_MHz": 7.01}}}, "ground_state": {"method": "r²SCAN", "program": "our DFT code", "energy_above_hull_meV_per_atom": 41, "magnetic_order": "none"}, "notes_on_the_results": {"notes": ["The gradient at Ni1 and Ni2 is less sure than the known error says. In our repeats of gradients over 0.3 × 10²¹ V/m² that passed our other checks, our DFT code's and VASP's sizes differed by over a quarter at 17 of 48 sites of Ni and 12 of 44 of Ir, against 4% of all others.", "At Ni1, Ni2, Zn1, Zn2 and Zn3, a coarser mesh of k-points may change the gradient by up to a quarter, or by 0.04 × 10²¹ V/m² where it is small.", "Where the asymmetry is near 1, Vzz's sign and axis say little."]}, "run_times": {"this_property": ["Our DFT code, r²SCAN single point with electric field gradients, 2 runs (13 atoms): 14 s (540 k-points) and 26 s (1,215 k-points) on 16 vCPUs (AMD EPYC)."]}}